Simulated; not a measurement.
{"formula": "La2RhAs2", "space_group": "P6_3/mmc", "property": "electric field gradients and quadrupole couplings", "method": {"name": "r²SCAN+rVV10", "program": "dft", "known_error": "In our tests on 74 crystals, 83 quadrupole couplings of various elements lay typically 10% from the measured ones, and within 25% four times in five, though small ones can be far off."}, "notes": ["The gradients are for atoms at rest. Vzz is the tensor's principal value of largest size. A coupling is the size of eQVzz/h, for the isotope's tabulated quadrupole moment Q (Stone, IAEA, INDC(NDS)-0833, 2021). A site's number counts its element's sites in the structure's order."], "caution": "Some of these results are doubtful; see the notes after them.", "structure": {"cell": {"a": 4.274, "c": 15.662}, "sites": [["La", "4f", "1/3", "2/3", 0.6167], ["Rh", "2b", 0, 0, 0.25], ["As", "2a", 0, 0, 0], ["As", "2c", "1/3", "2/3", 0.25]], "relaxed_in": "r²SCAN+rVV10", "starting_structure": "a calculated one, made by putting other elements into a structure from the Materials Project or the Crystallography Open Database and relaxing it with the learned potential PET-OMat"}, "values": {"sites": {"La": {"Vzz_1e21_V_per_m2": -3.36, "asymmetry": 0.0, "isotope": "139La", "quadrupole_coupling_size_MHz": 16.7, "highest_NQR_line_MHz": 3.58}, "Rh": {"Vzz_1e21_V_per_m2": 6.2, "asymmetry": 0.0}, "As1": {"Vzz_1e21_V_per_m2": 0.56, "asymmetry": 0.0, "Vzz_axis": "along c", "isotope": "75As", "quadrupole_coupling_size_MHz": 4.21, "highest_NQR_line_MHz": 2.1}, "As2": {"Vzz_1e21_V_per_m2": -5.77, "asymmetry": 0.0, "Vzz_axis": "along c", "isotope": "75As", "quadrupole_coupling_size_MHz": 43.4, "highest_NQR_line_MHz": 21.7}}}, "ground_state": {"method": "r²SCAN+rVV10", "program": "dft", "energy_above_hull_meV_per_atom": 50, "magnetic_order": "none"}, "notes_on_the_results": {"notes": ["By Löwdin's projections, As1's p orbital along the axis of Vzz holds 1.31 electrons, and the two across it 1.33 each on average; As2's p orbital along the axis of Vzz holds 1.36 electrons, and the two across it 1.20 each on average. These counts move charge from anions to cations, so they compare only between sites with like neighbours, and to about 0.03 electron. In our tests an imbalance of under 0.2 electron followed the gradient poorly.", "At La and Rh, a coarser mesh of k-points may change the gradient by up to a quarter, or by 0.04 × 10²¹ V/m² where it is small."]}, "run_times": {"this_property": ["r²SCAN+rVV10 single point with electric field gradients, 2 runs (10 atoms): 13 s (900 k-points) and 20 s (2,166 k-points) on 16 vCPUs (AMD EPYC).", "r²SCAN+rVV10 single point (10 atoms, 576 k-points): 41 s on 4 vCPUs (AMD EPYC).", "Together these used 12 vCPU-minutes."]}}